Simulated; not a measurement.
{"molecule": "V(NH2)3", "what": "The cross section and rate for the ionisation of triamidovanadium by electrons, with its polarisability, in the gas", "formula": "H6N3V", "ligands": {"NH2": "amido"}, "about": "Each species is calculated as one molecule in vacuum, in its lowest form found. Molecules are chosen to fill series, and some have never been made.", "series": ["The ions of M(NH2)3, in the gas", "The ions of VX3, in the gas", "The ions of V(NH2)ₙ, in the gas"], "method": {"structure": "The lowest form found of the neutral, a triplet, from starts that the learned potential OrbMol-v2 proposed. It was relaxed in ωB97X-D3(BJ), in PySCF.", "cross_section": "The binary-encounter-Bethe (BEB) model of Kim and Rudd (Phys. Rev. A 50, 3954), a formula with no fitted constant, on the binding and kinetic energies of Hartree–Fock orbitals from PySCF 2.15.1. Those are in def2-TZVP. The level with the largest share (66%) of the orbital that ωB97X-D3(BJ)'s ion lacks is moved to ωB97M-V's vertical ionisation energy, as is any that lies above that, and the others keep Hartree–Fock's energies, which are often too deep. The rates depend strongly on those levels, so they're rougher than the peak. It's the total over all the ions that a collision gives, but leaves out excitation followed by autoionisation. Orbitals of like energies are listed together. Atoms beyond Ne have that basis uncontracted, and SBKJC core potentials, after Huo and Kim (Chem. Phys. Lett. 319, 576). Ionisation from those cores is left out.", "on_G₀W₀'s_levels": "The same sum, on ωB97X-D3(BJ)'s orbitals in that basis, with their binding energies from PySCF's G₀W₀ (density-fitted, by analytic continuation), and with no level moved. Each estimates a band of the photoelectron spectrum, without spin–orbit coupling, though beyond about 20 eV a real band often breaks up into satellites. Levels that DFT puts deeper than 40 eV only keep DFT's energies, and are marked so. A level's make-up is Löwdin's, in the free atoms' orbitals. Each spin has levels of its own, which only roughly stand for the ion's multiplets.", "dipole_and_polarisability": "ωB97M-V without its VV10 term, in PySCF, with all electrons in x2c-TZVPPall and diffuse functions. The polarisability is the electronic part alone, from the dipole in small static fields."}, "checks_against_measurements": ["On 1 measured peak cross section of a transition metal's compound, BEB on Hartree–Fock's levels is off by 0.30 Å² (2.0%), but that is too few to judge. BEB on G₀W₀'s levels is off by 9.7%.", "The rates, and the cross sections away from the peak, aren't checked.", "On 23 measured first photoelectron bands of transition metals' compounds (mostly closed shells), G₀W₀ is off by a mean of 0.25 eV (2.6%) and at most 0.7 eV, which passes the limit of 5% that was set beforehand. Their deeper levels aren't checked.", "On 16 measured polarisabilities (of hydrides, halides, three metallocenes and OsO4), ωB97M-V is off by a mean of 0.31 Å³ (3.6%), which passes the limit of 6% that was set beforehand, as do its trends. It had no case like this one, so this counts as unchecked."], "doubts": ["Some of these results are doubtful; see the notes after them."], "vertical_ionisation_energy_eV": {"ωB97M-V": 7.64, "PBE0-D3(BJ)": 7.51, "r²SCAN-D4": 7.25, "B2GP-PLYP-D3(BJ)": 7.52, "CCSD(T)": 7.57}, "Hartree–Fock_orbitals_[binding_eV,kinetic_eV,electrons]": [[9.7, 40.9, 1], [10.1, 41.3, 2], [10.4, 39.6, 2], [10.8, 38.9, 1], [12.1, 86.4, 1, "moved to the ionisation energy"], [13.0, 111.8, 1], [13.9, 49.1, 2], [13.9, 60.7, 1], [14.2, 51.7, 1], [14.7, 41.1, 1], [15.5, 67.4, 1], [16.7, 35.0, 4], [16.9, 39.3, 1], [17.3, 46.5, 1], [29.3, 50.4, 6], [52.1, 74.7, 1], [54.0, 74.0, 2], [58.1, 75.0, 2], [59.6, 75.2, 1], [86.5, 41.1, 1], [90.9, 41.3, 1], [421.8, 601.9, 6]], "BEB_cross_section_Å²": {"8 eV": 0.0203, "10 eV": 0.159, "12 eV": 0.842, "15 eV": 2.07, "20 eV": 4.48, "30 eV": 7.87, "50 eV": 10.8, "70 eV": 11.6, "100 eV": 11.5, "200 eV": 9.41, "500 eV": 5.7, "1000 eV": 3.5}, "its_peak": {"eV": 80, "Å²": 11.6}, "BEB_rate_coefficient_for_Maxwellian_electrons_m³_per_s": {"kT = 2 eV": {"value": 4.2e-16, "with_the_methods'_highest_and_lowest_ionisation_energies": [4.2e-16, 4.7e-16]}, "kT = 3 eV": {"value": 2.9e-15, "with_the_methods'_highest_and_lowest_ionisation_energies": [2.9e-15, 3.1e-15]}, "kT = 5 eV": {"value": 1.7e-14, "with_the_methods'_highest_and_lowest_ionisation_energies": [1.7e-14, 1.7e-14]}, "kT = 10 eV": {"value": 8.2e-14, "with_the_methods'_highest_and_lowest_ionisation_energies": [8.2e-14, 8.3e-14]}}, "on_G₀W₀'s_levels": {"G₀W₀_levels_[binding_eV,kinetic_eV,electrons,make-up]": [[7.9, 102.7, 1, "77% V 3d"], [8.0, 118.2, 1, "81% V 3d"], [9.0, 52.6, 1, "80% N 2p"], [9.1, 43.6, 1, "92% N 2p"], [9.4, 41.0, 2, "93% N 2p"], [9.7, 43.9, 2, "84% N 2p"], [12.3, 54.5, 2, "70% N 2p"], [12.6, 55.6, 2, "67% N 2p"], [13.2, 42.9, 1, "73% N 2p"], [13.4, 48.6, 1, "68% N 2p"], [15.8, 36.3, 6, "64% N 2p, 32% H 1s"], [25.4, 51.4, 6, "62% N 2s, 30% H 1s"], [46.4, 73.6, 2, "98% V 3p", "DFT's"], [47.6, 73.5, 1, "98% V 3p", "DFT's"], [49.1, 74.2, 3, "98% V 3p", "DFT's"], [74.5, 40.6, 1, "97% V 3s", "DFT's"], [76.6, 40.8, 1, "97% V 3s", "DFT's"], [390.9, 601.4, 6, "100% N 1s", "DFT's"]], "BEB_cross_section_Å²": {"8 eV": 0.00647, "10 eV": 0.415, "12 eV": 1.37, "15 eV": 3.01, "20 eV": 5.85, "30 eV": 9.63, "50 eV": 12.7, "70 eV": 13.5, "100 eV": 13.3, "200 eV": 10.8, "500 eV": 6.51, "1000 eV": 3.99}, "its_peak": {"eV": 77, "Å²": 13.5}, "BEB_rate_coefficient_for_Maxwellian_electrons_m³_per_s": {"kT = 2 eV": 6.6e-16, "kT = 3 eV": 4.3e-15, "kT = 5 eV": 2.3e-14, "kT = 10 eV": 1e-13}, "agreement": "Its first level, at 7.86 eV, is 3% above ωB97M-V's vertical ionisation energy. Its peak is 16% above that on Hartree–Fock's levels, and its rate at kT = 3 eV is 46% above theirs."}, "in_ωB97M-V": {"dipole_moment_D": 0.53, "mean_polarisability_Å³": 10.1}, "atoms_in_ωB97X-D3(BJ)_Å": "V 0.000 0.000 0.000; N -1.315 -0.436 1.248; H -2.211 -0.849 1.028; H -1.243 -0.283 2.245; N -0.526 -0.042 -1.800; H -1.163 0.613 -2.234; H -0.039 -0.547 -2.531; N 1.401 1.079 0.627; H 2.384 0.884 0.488; H 1.304 2.041 0.925", "notes_on_the_results": {"doubts": ["In the reference determinant of CCSD(T), V(NH2)3⁺ at the neutral's structure is a mixture of spins (⟨S²⟩ is 1.21, against 0.75 for a pure doublet), which makes CCSD(T) and B2GP-PLYP-D3(BJ) less sure."]}, "run_times": ["ωB97X-D3(BJ) relaxations of a neutral species, with its vibrations, and its single points in four functionals and with spin–orbit coupling, and its ions at that structure, its Hartree–Fock orbitals and its dipole in small fields, in PySCF (10 atoms): 1,613 s on 4 vCPUs (AMD EPYC).", "ωB97X-D3(BJ) single points of a neutral and its cation, with the neutral's Hartree–Fock orbitals and G0W0 levels, in PySCF (10 atoms): 84 s on 4 vCPUs (AMD EPYC)."]}